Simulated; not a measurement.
{"formula": "Cu3O2(SeO4)", "space_group": "Cmcm", "property": "Bader charges", "method": {"name": "r²SCAN+U (U = 3 eV on Cu), with Bader's analysis of the density", "program": "our DFT code", "known_error": "In our tests on over 100 crystals, our DFT code's and VASP's mean charges of an element differed by 0.01 e in the median, and by about 0.3 e at most, in perchlorates, where our DFT code's match a calculation with all the electrons."}, "notes": ["Sites are numbered by element in the order of the structure's list, and are given only where an element's atoms differ by 0.05 e or more.", "A Bader charge is not an oxidation state: in a salt it's usually smaller, and in an alloy it also counts how the atoms share the space.", "Our own script averages the atoms' charges, and gives any maximum of the density on a bond between two like atoms of a non-metal or metalloid to those atoms.", "The remaining notes are on the crystal's structure and ground state.", "In our tests on ten oxides and oxychlorides of divalent Cu, the gap in r²SCAN with a U missed measured ones by 0.4 eV on average, and was from 1.0 too narrow to 0.4 too wide.", "r²SCAN+U can choose the wrong magnetic order, or give one to a crystal that really has none."], "caution": "The crystal's structure or ground state is in some doubt; see the notes after the results.", "structure": {"cell": {"a": 7.784, "b": 12.485, "c": 5.257}, "sites": [["Cu", "4c", 0, 0.0279, 0.25], ["Cu", "8g", 0.1913, 0.4227, 0.25], ["Se", "4c", 0, 0.7006, 0.25], ["O", "8e", 0.1756, 0, 0], ["O", "8f", 0, 0.383, 0.0044], ["O", "8g", 0.1771, 0.7675, 0.25]], "relaxed_in": "r²SCAN+U (U = 3 eV on Cu)", "starting_structure": "a calculated one from the Alexandria database"}, "values": {"mean_charges_e": {"Cu": 1.23, "Se": 2.96, "O": -1.11}, "charges_of_unlike_sites_e": {"Cu1": 1.17, "Cu2": 1.27}, "mean_basin_volumes_Å3": {"Cu": 11.1, "Se": 8.8, "O": 14.1}}, "ground_state": {"method": "r²SCAN+U", "program": "our DFT code", "energy_above_hull_meV_per_atom": 62, "magnetic_order": "antiferromagnetic"}, "notes_on_the_results": {"notes": ["The remaining notes are on the crystal's structure and ground state.", "The crystal's relaxation moved far from the starting structure.", "The crystal's relaxation began in space group Cmc2_1 with 20 atoms in the primitive cell, and ended within 0.03 Å of the higher symmetry of space group Cmcm."]}, "run_times": {"this_property": ["Our DFT code, r²SCAN+U single point with Bader charges (40 atoms, 126 k-points, spin-polarised): 5.0 min on 16 vCPUs (Intel Xeon)."]}}